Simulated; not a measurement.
{"formula": "Ag5ZnF8", "space_group": "I-4", "property": "Bader charges", "method": {"name": "r²SCAN, with Bader's analysis of the density", "program": "our DFT code", "known_error": "In our tests on over 100 crystals, our DFT code's and VASP's mean charges of an element differed by 0.01 e in the median, and by about 0.3 e at most, in perchlorates, where our DFT code's match a calculation with all the electrons."}, "notes": ["Sites are numbered by element in the order of the structure's list, and are given only where an element's atoms differ by 0.05 e or more.", "A Bader charge is not an oxidation state: in a salt it's usually smaller, and in an alloy it also counts how the atoms share the space.", "Our own script averages the atoms' charges, and gives any maximum of the density on a bond between two like atoms of a non-metal or metalloid to those atoms.", "The remaining notes are on the crystal's structure and ground state.", "r²SCAN can choose the wrong magnetic order, or give one to a crystal that really has none."], "caution": "The crystal's structure or ground state is in some doubt; see the notes after the results.", "values": {"mean_charges_e": {"Ag": 0.86, "Zn": 1.51, "F": -0.73}, "charges_of_unlike_sites_e": {"Ag1": 1.14, "Ag2": 0.79, "F1": -0.75, "F2": -0.7}, "mean_basin_volumes_Å3": {"Ag": 16.3, "Zn": 9.0, "F": 11.4}}, "structure": {"cell": {"a": 6.774, "c": 7.94}, "sites": [["Ag", "2a", 0, 0, 0], ["Ag", "8g", 0.0806, 0.2524, 0.6359], ["Zn", "2c", 0, 0.5, 0.25], ["F", "8g", 0.057, 0.2222, 0.3083], ["F", "8g", 0.0584, 0.3071, 0.9744]], "relaxed_in": "r²SCAN", "starting_structure": "a calculated one from the Alexandria database"}, "ground_state": {"method": "r²SCAN", "program": "our DFT code", "energy_above_hull_meV_per_atom": 26, "magnetic_order": "ferromagnetic", "kind_of_order_is_decided_in_this_method": false}, "notes_on_the_results": {"notes": ["The remaining notes are on the crystal's structure and ground state.", "The crystal's relaxation moved far from the starting structure.", "The magnetic order is undecided, since the lowest states are too close to rank with confidence.", "The gap depends on the order: in r²SCAN and on the same k-points, another state, with opposed spins and no net moment, has a gap that is 0.09 eV wider.", "Without a U, the gap in r²SCAN of a compound with moments on an open d shell can be several times too narrow."]}, "run_times": {"this_property": ["Our DFT code, r²SCAN single point with Bader charges (14 atoms, 192 k-points, spin-polarised): 1.8 min on 4 vCPUs (Intel Xeon)."]}}